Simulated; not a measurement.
{"formula": "RbAg2Br6", "space_group": "C2/m", "property": "plasma frequency and Fermi velocity", "method": {"name": "r²SCAN+rVV10", "program": "The DFT code and BoltzTraP2 26.3.1", "known_error": "In our tests on 28 metals, its plasma frequencies missed the measured ones by 13% in the median and were mostly too high, most of all in the magnets Fe and FeSn, at 1.7 and 2.6 times the measured."}, "notes": ["BoltzTraP2 interpolated the bands from 1411 irreducible k-points. The sums over the Fermi surface are at 300 K, without spin–orbit coupling. The plasma frequency is Drude's, unscreened. All electrons are taken to have one mean free path λ, which isn't calculated. Correlations that make electrons heavier are left out."], "caution": "Some of these results are doubtful; see the notes after them.", "values": {"plasma_frequency_eV": 1.91, "rms_fermi_velocity_1e5_m_per_s": 4.0, "resistivity_times_mean_free_path_1e-16_ohm_m2": 54.9, "lowest_plasma_frequency_eV": 0.05, "highest_plasma_frequency_eV": 3.28, "resistivity_times_mean_free_path_along_best_axis_1e-16_ohm_m2": 18.6, "resistivity_times_mean_free_path_along_worst_axis_1e-16_ohm_m2": null}, "structure": {"cell": {"a": 14.651, "b": 5.391, "c": 13.261, "beta": 144.44}, "sites": [["Rb", "2a", 0, 0, 0], ["Ag", "4i", 0.4093, 0, 0.6862], ["Br", "4i", 0.1253, 0, 0.3561], ["Br", "4i", 0.3429, 0, -0.0137], ["Br", "4i", 0.419, 0, 0.3562]], "relaxed_in": "r²SCAN+rVV10", "starting_structure": "a calculated one from the Alexandria database"}, "ground_state": {"method": "r²SCAN+rVV10", "program": "dft", "energy_above_hull_meV_per_atom": 120, "magnetic_order": "none"}, "notes_on_the_results": {"notes": ["The plasma frequency is 3.28 eV along b, 0.38 at 10° from the normal to the bc plane and 0.05 at 10° from c, with a root mean square of 1.91. On their own k-mesh, these sums have 0.29 states per eV and atom at the Fermi level.", "The resistivity times λ is 18.6 × 10⁻¹⁶ Ω m² along b, 1200 at 10° from the normal to the bc plane and 53000 at 10° from c, with a harmonic mean of 54.9. A product of over 999 isn't given as a value, since it is only rough, and the k-mesh's noise can make it far too low.", "A plasma frequency under 0.2 eV may be mostly the k-mesh's noise.", "Its free electrons move almost only along one direction. Such a metal often opens a gap by a Peierls distortion, which needs a larger cell or less symmetry than the relaxation allows.", "The remaining notes are on the crystal's structure and ground state.", "The crystal's relaxation moved far from the starting structure.", "By the formula's charges, there are holes on its Ag or its anions, which r²SCAN+rVV10 may spread too far. So the real crystal may have moments or a gap, as most other salts with such holes do in our calculations."]}, "run_times": {"this_property": ["r²SCAN+rVV10 single point with band energies, 7 runs (9 atoms, 144 k-points): from 10 s (bands at 189 k-points) to 56 s (bands at 1,411 k-points) on 16 vCPUs, summing to 2.7 min.", "BoltzTraP2, band interpolation and Boltzmann transport, 4 runs (9 atoms, 2 bands): from 2 s (86 irreducible k-points) to 9 s (1,411 irreducible k-points) on 4 vCPUs (AMD EPYC), summing to 16 s.", "Together these used 44 vCPU-minutes."]}}